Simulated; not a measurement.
{"what": "The least recoil energy that knocks HfF₄ off a surface, as in sputtering and in the ion step of plasma atomic layer etching", "surface": "amorphous HfO₂ with 6.7 OH per nm², then modified (OH replaced by F: 8 in the cell, or 6.7 per nm²)", "kick": "It's given to the group HfF₄, led by its Hf, with ligands that it shared with its neighbours, along the outward normal. All its atoms get the same velocity, whereas a real collision usually hits one. Of a recoil of the Hf alone, only 70% would be the motion of the group as a whole, so its threshold could be quite different.", "series": "Other records change the material, its ending, the modifier, its coverage, the kicked atoms or the angle.", "method": "Born–Oppenheimer molecular dynamics in plane-wave PAW DFT, with r²SCAN in VASP, a cutoff of 400 eV and no dipole correction. It has Γ alone, Gaussian smearing of 0.08 eV, whose free energy it follows, and the PAW files F, H, Hf_pv and O.", "search": "The kicked atoms are given one common velocity, and the rest start still, at 0 K. Velocity Verlet moves them on VASP's forces, with no thermostat and a time step that keeps each move under about 0.1 Å. As bonds stretch, the electrons are solved again from spin-polarised starts, and a lower state is taken. A trial near the threshold then goes back to about where that state became the lower. The energy that it still gains is added to the outward motion of the kicked atoms and their ligands. A trial ends once the leading atom has turned back, or has come clear, with whatever it carries, by 2.5 Å more than the covalent radii's sum and at least 4 Å, or by 0.8 Å less once it's over the whole slab and pulled by under 0.2 eV/Å. One that does neither in 1.6 ps or 700 steps, or that nears the slab's next image, counts as not leaving. One that is clear counts as leaving if it has energy to spare. That is its kinetic energy along the normal, less the binding that remains and the numerical drift of the total energy, of which a hot molecule, or one with atoms that weren't kicked, is charged only its rise's share. The binding comes from the slab and the fragment calculated apart, each neutral and as it stands. Kicks are tried until one that takes it off and one that doesn't lie within 6%. That assumes that a stronger kick never does less, which can fail where the atom runs into others or can take them with it. Where that seemed likely, a weaker kick was tried too.", "limits": "This is one site and one direction, and counts only the first flight. What leaves is taken to be neutral, and the electrons stay in their lowest state that was found. Their total spin is free to change, which a real flight may be too quick for, and would then cost more. There are no vibrations, which would spread the threshold, and no spin–orbit coupling, which would lower it for a heavy open-shell atom. It isn't the ion energy at which sputtering begins, since an ion passes on only part of its energy, and that has to be turned outwards.", "check_against_measurements": "Three thresholds in r²SCAN were checked against electron-beam damage. A threshold's largest part is the energy to free an atom, which was checked by 24 elements' cohesive energies, without zero-point or spin–orbit terms. In r²SCAN those are a mean of 0.36 eV (6%) off, and the differences between elements 0.51 eV (25%), of which 94% have the right sign. The three thresholds meet the marks that were set beforehand, and those differences miss theirs, of 20%. Neither check has a surface of this sort, so it's unchecked.", "slab": "Hf₂₈F₈H₆O₅₅, over 119 Å². The slab was cut from a glass that the learned potential PET-MAD-S 1.6 quenched from the melt, and that r²SCAN+rVV10 relaxed to zero stress. Its lower part is held, and carries three split water molecules. That potential placed the water, and annealed the slab, and r²SCAN+rVV10 then chose among several forms. Of the surface before its modification: This is one patch of 1.2 nm² of one glass, whose sites differ from each other and from other patches'. The modified layer is the lowest, in r²SCAN+rVV10 in our DFT code, of those that learned potentials proposed after 9,736 trial structures. A plasma leaves a layer that is less ordered, and often thicker. Its lattice is r²SCAN+rVV10's, from our DFT code. Its free atoms were relaxed in r²SCAN in VASP, to a largest force of 0.04 eV/Å.", "threshold_in_r²SCAN": {"eV": 11.5, "between_eV": [11.17, 11.78], "found": "as the middle of those two kicks, to within 2.7%", "the_Hf_leaves_just_above_it_as": "HfF₄", "ratio_to_the_frozen_removal_energy": 0.89}, "the_kicked_atoms": {"about": "In r²SCAN, before the kick. Bonds are judged by distance, up to 1.25 times the covalent radii's sum, but none is counted between a compound's cations, and only one for an H on a non-metal. Bader's charges scatter by about 0.1 e between like atoms.", "kicked_mass_Da": 254.5, "depth_of_the_Hf_under_the_highest_atom_Å": 1.9, "bonds_to_the_rest_Å": {"Hf–O": [1.95, 2.1], "F–Hf": [2.07, 2.08, 2.09]}, "bonds_within_the_group_Å": {"Hf–F": [1.9, 2.1, 2.11, 2.17]}, "Bader_charges_e": {"the_kicked_Hf": 2.71, "the_whole_group": -0.2, "mean_of_the_atoms_that_hold_it": {"Hf": 2.67, "O": -1.27}}, "the_slab's_gap_on_these_k_points_eV": 4.32}, "frozen_removal_energy": {"about": "The energy to take the kicked atoms far away with every atom frozen, theirs and the slab's, as single points on the r²SCAN structure. The slab and the free atoms are each neutral, and each the lowest that a few starting spins led to. The other methods start from r²SCAN's electronic states, and only rVV10 has long-range dispersion. Nothing relaxes, so it's more than a desorption energy.", "eV": {"r²SCAN": 12.96, "r²SCAN+rVV10": 13.37, "PBEsol": 12.18, "RPBE": 10.24, "HSE06": 12.74}, "the_methods": "agree that it costs energy", "spread_eV": 3.13, "spread_%_of_r²SCAN's": 24.1, "moments_in_r²SCAN_μB": {"free HfF₄": 0, "the slab that is left": 0.0}}, "trials_in_r²SCAN": [{"kick_eV": 11.17, "outcome": "the Hf turned back", "after_fs": 462, "steps_calculated": 160, "highest_rise_of_the_group's_centre_Å": 2.71, "drift_of_the_total_energy_%_of_the_kick": 6.7}, {"kick_eV": 11.78, "outcome": "HfF₄ leaves", "after_fs": 265, "steps_calculated": 93, "highest_rise_of_the_group's_centre_Å": 3.26, "binding_that_remains_eV": 0.18, "spare_eV": 0.03, "drift_of_the_total_energy_%_of_the_kick": 4.6}, {"kick_eV": 18.44, "outcome": "HfF₄ leaves", "after_fs": 125, "steps_calculated": 52, "highest_rise_of_the_group's_centre_Å": 3.44, "kinetic_energy_along_the_normal_eV": 7.28, "binding_that_remains_eV": 0.04, "spare_eV": 7.03, "drift_of_the_total_energy_%_of_the_kick": 1.6}], "the_slowest_flight_that_left": {"about": "In r²SCAN, after the kick of 11.78 eV. The rise, the kinetic energy and the pull are along the normal, for the centre of mass of the kicked atoms with any ligands that hung on them, less any that have broken away. Their moment is that within the PAW spheres, which hold only part of it.", "columns": ["fs", "rise_Å", "kinetic_energy_eV", "the_cell's_potential_energy_eV", "pull_back_eV_per_Å", "moment_μB"], "rows": [[20.04, 0.57, 9.01, 2.22, 6.7, 0.0], [41.04, 1.06, 5.89, 4.26, 5.52, 0.0], [65.04, 1.52, 3.69, 6.39, 4.29, 0.0], [100.96, 2.02, 1.81, 7.7, 2.74, 0.0], [150.64, 2.51, 0.93, 8.56, 1.31, 0.0], [220.03, 3.0, 0.5, 8.87, 0.5, 0.0]], "hardest_pull_eV_per_Å": 6.7, "at_a_rise_of_Å": 0.57, "as_HfF₄_comes_clear": {"angle_from_the_normal_deg": 50, "kinetic_energy_of_its_sideways_motion_eV": 0.6, "kinetic_energy_of_its_rotation_and_vibration_eV": 1.08, "kinetic_energy_of_the_slab_eV": 1.52, "largest_move_of_an_atom_of_the_slab_Å": 0.94}}, "tests_of_the_method": {"The frozen removal energy in r²SCAN on a shifted 2×2 mesh": {"eV": 12.95, "difference_eV": -0.01, "difference_%": 0.0}}, "structure": {"about": "In Å, with atoms counted from 0.", "cell": [[11.045, 0.0, 0.0], [-0.301, 10.819, 0.0], [0.0, 0.0, 27.0]], "symbols": ["O", "O", "O", "Hf", "Hf", "O", "O", "O", "Hf", "O", "Hf", "Hf", "O", "O", "O", "O", "O", "Hf", "O", "Hf", "Hf", "O", "O", "O", "O", "O", "O", "Hf", "O", "O", "Hf", "O", "Hf", "Hf", "O", "Hf", "O", "O", "O", "Hf", "O", "H", "H", "O", "H", "H", "O", "H", "H", "O", "Hf", "O", "O", "O", "O", "O", "Hf", "Hf", "O", "O", "Hf", "O", "O", "Hf", "O", "O", "O", "O", "Hf", "O", "Hf", "O", "Hf", "O", "O", "O", "O", "Hf", "Hf", "Hf", "Hf", "O", "O", "O", "Hf", "O", "O", "Hf", "O", "F", "F", "F", "F", "F", "F", "F", "F"], "positions": [[4.261, 1.958, 4.916], [9.528, 8.735, 4.066], [10.165, 4.413, 4.75], [1.026, 4.792, 4.981], [-0.088, 9.996, 4.558], [4.146, 7.474, 2.655], [6.901, 8.256, 4.61], [1.971, 3.436, 3.627], [3.057, 7.979, 4.209], [5.046, 4.194, 6.951], [2.333, 1.742, 4.914], [5.618, 2.347, 6.356], [9.872, 0.572, 5.287], [7.57, 2.533, 5.751], [1.544, 9.102, 3.87], [0.983, 5.385, 6.872], [2.018, 6.307, 4.3], [8.725, 8.243, 5.782], [9.403, 6.454, 6.39], [8.717, 4.309, 6.109], [5.617, 9.168, 6.042], [10.53, 9.066, 6.431], [4.279, 2.08, 8.061], [5.564, 0.263, 6.567], [1.72, 0.124, 5.932], [3.958, 7.954, 6.117], [6.887, 7.56, 6.973], [8.797, 1.012, 6.78], [7.66, 9.826, 6.836], [9.74, 2.813, 7.216], [-0.152, 6.857, 7.828], [7.726, 4.499, 7.956], [0.732, 10.249, 7.7], [0.517, 3.438, 7.92], [1.548, 3.061, 6.13], [6.206, 5.764, 7.69], [1.466, 8.172, 7.661], [6.846, 1.814, 8.203], [5.192, 9.052, 8.168], [3.387, 7.977, 8.179], [6.962, 5.309, 5.578], [6.879, 6.044, 4.958], [6.892, 8.544, 3.691], [1.034, 0.885, 3.479], [0.503, 1.544, 3.021], [2.618, 3.776, 3.006], [4.565, 9.685, 4.312], [4.377, 10.627, 4.22], [3.936, 6.808, 2.0], [4.203, 6.122, 8.364], [4.117, 3.97, 8.887], [9.34, 8.107, 8.722], [10.046, 0.166, 8.223], [10.321, 5.041, 8.634], [5.953, 4.482, 9.737], [2.828, 10.212, 8.556], [5.167, 0.314, 8.62], [7.329, 8.74, 8.744], [1.03, 1.487, 8.36], [3.914, 2.91, 10.747], [7.561, 3.059, 9.532], [0.014, 3.142, 10.22], [0.304, 6.939, 9.972], [4.168, 5.135, 13.059], [6.681, 6.936, 9.401], [0.474, 9.853, 9.813], [4.488, 0.225, 10.586], [6.652, 10.527, 9.459], [10.85, 1.036, 10.013], [8.386, 4.327, 10.929], [10.236, 5.162, 10.618], [8.921, 1.67, 10.139], [2.337, 10.256, 10.636], [2.143, 4.015, 9.125], [6.62, 1.96, 10.96], [7.881, 8.942, 10.768], [2.853, 8.084, 10.148], [9.881, 8.529, 10.697], [7.097, 5.898, 11.015], [7.922, 0.174, 11.118], [4.931, 1.677, 11.947], [1.68, 1.256, 11.065], [9.631, 10.535, 11.385], [0.765, 5.079, 11.804], [1.922, 3.43, 11.099], [8.991, 6.693, 11.238], [3.169, 5.389, 11.235], [1.869, 6.945, 11.468], [5.827, 5.974, 12.466], [2.175, 9.085, 12.245], [5.255, 3.341, 13.138], [3.746, 0.671, 13.103], [6.595, 0.204, 12.667], [0.066, 7.921, 12.258], [2.703, 3.533, 13.038], [2.841, 6.756, 13.292], [4.176, 5.231, 14.954]], "held_atoms": [0, 1, 2, 3, 4, 5, 6, 7, 8, 9, 10, 11, 12, 13, 14, 15, 16, 17, 18, 19, 20, 21, 22, 23, 24, 25, 26, 27, 28, 29, 30, 31, 32, 33, 34, 35, 36, 37, 38, 39, 40, 41, 42, 43, 44, 45, 46, 47, 48], "kicked_atoms": [63, 96, 90, 95, 94], "direction_of_the_kick": [0, 0, 1], "moves_of_over_0.2_Å_by_the_end_of_the_trial_at_11.78_eV": {"O 59": [-0.12, 0.18, 0.29], "Hf 63": [0.91, -0.73, 3.49], "O 76": [0.01, 0.22, -0.03], "O 83": [-0.24, -0.26, 0.19], "Hf 84": [0.0, 0.28, -0.08], "O 86": [-0.42, 0.19, -0.28], "Hf 87": [-0.13, 0.24, -0.2], "O 88": [0.29, -0.52, 0.02], "F 90": [-1.34, 0.91, 1.87], "F 91": [0.63, 0.42, 0.56], "F 92": [0.18, 0.07, 0.19], "F 94": [0.76, 1.33, 4.38], "F 95": [3.11, -0.69, 3.04], "F 96": [2.1, -2.38, 1.64]}}, "run_times": ["r²SCAN relaxation in VASP (97 atoms): 755 s on 16 vCPUs (AMD EPYC).", "single point in VASP (r²SCAN), 6 runs (92 to 97 atoms): 161 to 927 s each on 16 vCPUs (AMD EPYC, Intel Xeon).", "single points of a free atom or molecule in VASP, in several spin states (r²SCAN), 3 runs (5 atoms): 394 to 672 s each on 16 vCPUs (AMD EPYC, Intel Xeon).", "a leg of a r²SCAN trajectory in VASP, 12 runs (97 atoms): 878 to 5,858 s each on 16 vCPUs (AMD EPYC, Intel Xeon).", "single points in VASP (r²SCAN, r²SCAN+rVV10, PBEsol, RPBE), 2 runs (92 to 97 atoms): 381 to 389 s each on 16 vCPUs (AMD EPYC, Intel Xeon).", "single points of a free atom or molecule in VASP, in several spin states (r²SCAN, r²SCAN+rVV10, PBEsol, RPBE) (5 atoms): 348 s on 16 vCPUs (Intel Xeon).", "r²SCAN single point in VASP, with Bader's charges by critic2 (97 atoms): 172 s on 16 vCPUs (AMD EPYC).", "single points in VASP (r²SCAN, HSE06), 2 runs (92 to 97 atoms): 1,208 to 1,211 s each on 16 vCPUs (AMD EPYC).", "single points of a free atom or molecule in VASP, in several spin states (r²SCAN, HSE06) (5 atoms): 449 s on 16 vCPUs (AMD EPYC)."]}